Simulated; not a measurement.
{"formula": "Sr4NiSb3O12", "space_group": "Im-3m", "property": "magnetic ground state among collinear orders", "method": {"name": "r²SCAN+U (U = 2.4 eV on Ni)", "program": "dft", "known_error": "On oxides and halides with a U in our tests, it told rightly whether a magnet has a net moment or is an antiferromagnet in 158 of 184, missed measured ordered moments by 0.3 μB on average, and gave an order to 10 of 11 that really have none. Its competing phases and elements may have used any of our builds. Put on one zero, their energies agreed within 0.13 meV per atom in nine of ten, but about one magnetic run in fifty ended in another state."}, "notes": ["The moments are spins alone, and a site's is that within a sphere whose radius is about 0.4 of its atom's shortest bond.", "The values with spin–orbit coupling rest on a further run, with no atom moved and the spins started along c. All the others leave it out.", "Moments that are too large can reverse the polarisation's sign, as they do in iron."], "caution": "Some of these results are doubtful; see the notes after them.", "values": {"magnetic_order": "ferromagnetic", "kind_of_order_is_decided_in_this_method": true, "net_moment_μB_per_formula_unit": 1.79, "magnetisation_T": 0.079, "site_moments_μB": {"Ni": 1.68}, "spin_polarisation_at_fermi_level_percent": -57, "with_spin_orbit": {"sizes_of_spin_moments_μB": {"Ni": 1.68}, "net_spin_moment_μB_per_formula_unit": 1.59}, "without_it_on_the_same_k_points": {"sizes_of_spin_moments_μB": {"Ni": 1.68}, "net_spin_moment_μB_per_formula_unit": 1.59}, "list_of_orders": [{"order": "spins opposed in half of the Ni–Ni pairs at 7.00 Å", "energy_meV_per_magnetic_atom": -2.5}, {"order": "parallel spins", "energy_meV_per_magnetic_atom": 0}, {"order": "spins opposed in all of the Ni–Ni pairs at 7.00 Å", "energy_meV_per_magnetic_atom": 1.4}, {"order": "no moments", "energy_meV_per_magnetic_atom": 1830}]}, "structure": {"cell": {"a": 8.088}, "sites": [["Sr", "8c", 0.25, 0.25, 0.25], ["Ni", "2a", 0, 0, 0], ["Sb", "6b", 0, 0.5, 0.5], ["O", "12d", 0.25, 0, 0.5], ["O", "12e", 0.2577, 0, 0]], "relaxed_in": "r²SCAN+U (U = 2.4 eV on Ni)", "starting_structure": "a calculated one from the Alexandria database"}, "ground_state": {"method": "r²SCAN+U", "program": "dft", "energy_above_hull_meV_per_atom": 82}, "notes_on_the_results": {"notes": ["By their coarse meshes of k-points, the list's energies can be several meV off.", "The polarisation is averaged over about 0.1 eV, and is negative since it favours the minority spin.", "The lowest calculated mixture of competing phases rests on the fitted energy of Ni, with which that metal's compounds are usually off by 0.1 eV for each of its atoms, and seldom by over 0.3. Alloys and other metal-rich compounds of Ni are left out in r²SCAN+U, and one of them might lower the mixture.", "This is the lowest state found from eight collinear starts. The list's distances and energies, per Ni, are from rougher runs with fewer k-points, on the structure relaxed from parallel spins. With the full k-points, and relaxed only where that promised a gain, the best other state lies 14.7 meV per Ni higher.", "The electrons with a U may settle in several states, and this is the lowest that a search found in this cell.", "The ground state's Fermi level lies about 1.8 eV above a gap of about 1.4 eV, with 1 electron between them for every 20 atoms.", "The crystal comes out as a metal with its U, which suits insulators: a U favours moments, and an order of charges or orbitals that would open a gap can be missed."]}}